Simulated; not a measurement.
{"formula": "Ba3Ga(BO3)3", "space_group": "R-3", "property": "refractive index and optical absorption", "method": {"name": "r²SCAN by independent particles, moved to HSE06's gap, without excitons, local fields, phonons or spin–orbit coupling", "program": "dft", "known_error": "In our tests on 54 crystals with direct gaps over 1.2 eV, it missed the refractive index measured below the gap by 3% on average, while Abbe numbers were about a quarter too high, and absorption near the edge was often only half the measured."}, "notes": ["The remaining notes are on the crystal's structure and ground state.", "The gap in r²SCAN is typically 20 to 30% too narrow, by our tests."], "structure": {"cell": {"a": 12.63, "c": 9.124}, "sites": [["Ba", "18f", 0.0381, 0.4715, 0.3025], ["Ga", "3a", 0, 0, 0], ["Ga", "3b", 0, 0, 0.5], ["B", "18f", 0.0522, 0.1762, 0.2332], ["O", "18f", 0.0144, 0.2563, 0.1903], ["O", "18f", 0.0267, 0.8881, 0.1359], ["O", "18f", 0.0458, 0.1486, 0.3815]], "relaxed_in": "r²SCAN", "starting_structure": "a guess, made by putting other elements into another crystal's structure, and relaxing or resizing it with learned potentials"}, "values": {"refractive_index_at_long_wavelengths": 1.77, "electronic_permittivity": 3.15, "refractive_index_at_589_nm": 1.79, "birefringence_at_long_wavelengths": 0.001, "birefringence_at_589_nm": 0.001, "abbe_number": 59, "onset_of_direct_absorption_at_1_per_μm_eV": 6.45, "onset_above_band_gap_eV": 0.56, "onset_of_direct_absorption_at_10_per_μm_eV": 6.71, "direct_absorption_at_589_nm_per_μm": 0, "efficiency_of_an_ideal_solar_cell_0.5_μm_thick_by_direct_absorption_percent": 0.0}, "ground_state": {"method": "r²SCAN", "program": "dft", "energy_above_hull_meV_per_atom": 0, "magnetic_order": "none"}, "notes_on_the_results": {"notes": ["Every transition is moved up by 1.12 eV, which makes the least direct gap 6.03 eV, as in HSE06. The band gap in HSE06 is 5.89 eV, and without phonons nothing is absorbed between the two.", "The transition across r²SCAN's least direct gap, at Γ, is weak: its Kane energy 2|p|²/m is 0.01 eV, as a mean over polarisations (0.02 across c and 0.00 along c). That is summed over the 2 transitions within about 0.03 eV of the lowest. The first transition at that point whose mean Kane energy is 1 eV or more lies 0.58 eV higher.", "Direct absorption that is under 1 per μm, but can still matter in a thick piece, begins at the least direct gap of 6.03 eV.", "Some polarisation reaches 1 per μm at 6.42 eV, and at 6.54 eV all of them do, a spread of 0.12 eV. By axis, it is first reached at 6.54 eV across c and 6.42 eV along c.", "Up to 13 eV, the mean ε₂, smoothed by 0.1 eV, has a peak of 4.1 at 10.5 eV.", "The onsets share the error of HSE06's gap. In our tests on crystals other than halides to which it gave 4 to 6 eV, HSE06 missed 14 measured band gaps by 0.4 eV on average, nearly always too narrow, and 28 edges of absorption by as much, either way."]}, "run_times": {"this_property": ["HSE06 single point with band energies (32 atoms, 3×3×3 k-mesh, bands at 3 k-points): 41 s on 16 vCPUs (AMD EPYC).", "r²SCAN single point with independent-particle optics (32 atoms, 54 k-points, 228 bands, k·p interpolation between the k-points): 29 s on 16 vCPUs (AMD EPYC).", "r²SCAN single point with independent-particle optics (32 atoms, 54 k-points, 1 k-point for the optics, 89 empty bands): 13 s on 16 vCPUs (AMD EPYC).", "Together these used 22 vCPU-minutes."]}}